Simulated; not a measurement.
{"formula": "NaCaBeCl5", "space_group": "C2/c", "property": "Bader charges", "method": {"name": "r²SCAN+rVV10, with Bader's analysis of the density", "program": "our DFT code", "known_error": "In our tests on over 100 crystals, our DFT code's and VASP's mean charges of an element differed by 0.01 e in the median, and by about 0.3 e at most, in perchlorates, where our DFT code's match a calculation with all the electrons."}, "notes": ["Sites are numbered by element in the order of the structure's list, and are given only where an element's atoms differ by 0.05 e or more.", "A Bader charge is not an oxidation state: in a salt it's usually smaller, and in an alloy it also counts how the atoms share the space.", "Our own script averages the atoms' charges, and gives any maximum of the density on a bond between two like atoms of a non-metal or metalloid to those atoms.", "The remaining notes are on the crystal's structure and ground state.", "The gap of a halide in r²SCAN+rVV10 is typically 25 to 35% too narrow, by our tests."], "structure": {"cell": {"a": 8.467, "b": 10.822, "c": 9.377, "beta": 113.74}, "sites": [["Na", "4e", 0, 0.3566, 0.25], ["Ca", "4a", 0, 0, 0], ["Be", "4e", 0, 0.6807, 0.25], ["Cl", "4e", 0, 0.1094, 0.25], ["Cl", "8f", 0.1343, 0.2131, 0.6594], ["Cl", "8f", 0.1589, 0.432, 0.9242]], "relaxed_in": "r²SCAN+rVV10", "starting_structure": "a calculated one from the Alexandria database"}, "values": {"mean_charges_e": {"Na": 0.9, "Ca": 1.6, "Be": 1.73, "Cl": -0.85}, "charges_of_unlike_sites_e": {"Cl1": -0.8, "Cl2": -0.86, "Cl3": -0.86}, "mean_basin_volumes_Å3": {"Na": 10.9, "Ca": 13.0, "Be": 1.8, "Cl": 34.2}}, "ground_state": {"method": "r²SCAN+rVV10", "program": "our DFT code", "energy_above_hull_meV_per_atom": 39, "magnetic_order": "none"}, "run_times": {"this_property": ["Our DFT code, r²SCAN+rVV10 single point with Bader charges (16 atoms, 96 k-points): 12 s on 16 vCPUs (Intel Xeon)."]}}